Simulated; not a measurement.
{"formula": "Ca2NiPd3Sb4", "space_group": "P-4m2", "property": "orbital make-up of the electronic states", "method": {"name": "r²SCAN, with Löwdin's projections of the states", "program": "our DFT code", "known_error": "In our tests on 61 crystals, our DFT code and VASP agreed within 0.05 eV on a centre and 1 point on a share nine times in ten, but another choice of orbitals often changes a share by 10 to 60% of itself, and typically moves a centre by 0.1 eV, or by 0.3 for an early metal's d and 0.7 for a metal's p."}, "notes": ["Our DFT code projects the states on free atoms' orbitals, made orthogonal by Löwdin's method, and our own script averages over energy, so counts and shares are approximate.", "A shell's centre is the mean energy of the middle 80% of its filled states, over all its element's atoms, and its marks are the means around their 10% and 90% points. Its count includes its share of the bonds, so a formally empty shell has one too.", "Energies are from the Fermi level, and states are counted down to −12 eV, or −17 for Sb 5s and Sb 5p. A shell may have gaps between its marks, so its centre is a mean and needn't be a level. Weight in a distant band can pull a mark far out, and the centre too.", "Densities of states are of both spins, and are converged to about 5%, except beside narrow peaks and in dips. Those at the Fermi level are averaged over about 0.1 eV, so beside a steep edge they take in its tail.", "The rest of the states lies in shells that aren't named, such as most elements' outer s, or in no orbital, as between the atoms. Most metals' empty p shells aren't projected on, so their neighbours' counts and shares take in part of that weight.", "The empty d shell of Ca is projected on for the shares, and not for the counts.", "The d shell of Ca is wide enough to take in part of the neighbours' states, so its weight at the Fermi level can be too high.", "These states are calculated without spin–orbit coupling, which would split Sb 5p."], "values": {"filled_shells": {"Ni 3d": {"electrons_per_atom": 9.0, "centre_eV": -1.53, "lower_mark_eV": -2.7, "upper_mark_eV": -0.6}, "Pd 4d": {"electrons_per_atom": 9.4, "centre_eV": -3.52, "lower_mark_eV": -5.0, "upper_mark_eV": -1.8}, "Sb 5s": {"electrons_per_atom": 1.7, "centre_eV": -9.75, "lower_mark_eV": -11.5, "upper_mark_eV": -3.5}, "Sb 5p": {"electrons_per_atom": 3.7, "centre_eV": -3.51, "lower_mark_eV": -5.9, "upper_mark_eV": -0.7}}, "states_at_the_fermi_level_per_eV_per_atom": 0.46, "mean_states_per_eV_per_atom_in_ranges_from_the_fermi_level": {"−1.5 to 0 eV": 0.74, "−0.3 to 0 eV": 0.56, "0 to 0.3 eV": 0.41, "0 to 1.5 eV": 0.33}, "shares_at_the_fermi_level_percent": {"Sb 5p": 38, "Ni 3d": 19, "Pd 4d": 16, "Ca 3d": 13, "Sb 5s": 5, "the rest": 9}, "states_at_the_fermi_level_per_eV_per_atom_of_its_element": {"Ca 3d": 0.29, "Ni 3d": 0.89, "Pd 4d": 0.24, "Sb 5s": 0.056, "Sb 5p": 0.44}}, "structure": {"cell": {"a": 4.501, "c": 10.881}, "sites": [["Ca", "2g", 0, 0.5, 0.2311], ["Ni", "1a", 0, 0, 0], ["Pd", "1b", 0.5, 0.5, 0], ["Pd", "2g", 0, 0.5, 0.6375], ["Sb", "1c", 0.5, 0.5, 0.5], ["Sb", "1d", 0, 0, 0.5], ["Sb", "2g", 0, 0.5, 0.8766]], "relaxed_in": "r²SCAN", "starting_structure": "a calculated one from the Alexandria database"}, "ground_state": {"method": "r²SCAN", "program": "our DFT code", "energy_above_hull_meV_per_atom": 72, "magnetic_order": "none"}, "notes_on_the_results": {"notes": ["Within 1.5 eV of the Fermi level the density of states, per eV and atom and averaged over about 0.1 eV, is highest (1.38) at −1.45 eV. Within 1.5 eV of the Fermi level it is lowest (0.19) at the upper end of that range."]}, "run_times": {"this_property": ["Our DFT code, r²SCAN single point with density of states, 2 runs (10 atoms, 256 k-points, 1,350-point k-mesh for the density of states): 52 to 79 s each on 16 vCPUs (Intel Xeon).", "Of these, the runs added for the analysis of the shells (methods run: r²SCAN) used 21 vCPU-minutes.", "Of these, the runs added for the analysis of the Fermi level (methods run: r²SCAN) used 14 vCPU-minutes.", "A calculation may also rest on runs that weren't added for it."]}}